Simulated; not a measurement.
{"formula": "FeI2", "space_group": "P-3m1", "property": "relaxed structure and ground state", "method": {"name": "PBE", "program": "VASP 6.6.1", "in_general": "The crystal is relaxed with density functional theory in VASP, a plane-wave PAW code, using PBE, a GGA functional, with spin. DFT starts from a learned potential's guess (PET-MAD or PET-OMat) where that lies near the starting structure, and from the starting structure too where the guess goes far. A few collinear magnetic orders are tried wherever a moment survives, and the relaxation keeps the starting symmetry unless such an order lowers it. All this is at 0 K, for perfectly ordered crystals, without zero-point energy, spin–orbit coupling, a Hubbard U or long-range dispersion forces. VASP gives the energies, forces and stresses, and our own optimiser moves the atoms and the cell, with the stress corrected for the finite cutoff.", "caveats": ["The ground state's runs didn't search the filling of the open d or f shell, so a state of lower energy, perhaps with a gap, may have been missed."]}, "caution": "Some of these results are doubtful; see the notes after them.", "values": {"volume_Å3_per_atom": 35.43, "density_g_per_cm3": 4.84, "formation_energy_eV_per_atom": -0.09, "band_gap_eV": 0.0, "magnetic_order": "antiferromagnetic", "net_spin_moment_μB_per_formula_unit": 0.0, "largest_atomic_spin_moment_μB": 3.44}, "structure": {"cell": {"a": 4.022, "c": 7.588}, "sites": [["Fe", "1a", 0, 0, 0], ["I", "2d", "1/3", "2/3", 0.2123]], "relaxed_in": "PBE", "starting_structure": "a calculated one from the Materials Project", "before_relaxation": {"space_group": "P-3m1", "cell": {"a": 4.038, "c": 7.041}, "sites": [["Fe", "1a", 0, 0, 0], ["I", "2d", "1/3", "2/3", 0.2272]]}}, "measured": ["Measured at an unlisted temperature: a = 4.040 Å and c = 6.750 Å (Wyckoff, Crystal Structures, volume 1, 1963; COD 9009103). The relaxed volume is 11.4% larger. Only the cell is compared, since that entry's coordinates are uncertain."], "notes_on_the_results": {"notes": ["Relaxed FeI₂: space group P-3m1, 3 atoms in the primitive cell, 35.43 Å³ per atom, 4.84 g/cm³", "Neighbours: Fe has 6 I at 2.83 Å [FeI₆ octahedron]. I has 3 Fe at 2.83 Å.", "The strongest bonds, judged by their lengths, form layers, and the shortest contact between those is I–I at 4.95 Å.", "Formation energy: −0.090 eV per atom, from ferromagnetic bcc Fe (space group Im-3m) and solid I₂ (space group Cmce).", "Magnetism: undecided, since the lowest states are too close to rank with confidence. One has a net moment of 4.0 μB per formula unit, and the results here are for another, which is antiferromagnetic, with no net moment. Spins are parallel out to 6.97 Å, and opposed in all of the Fe–Fe pairs at 7.59 Å and in none at 8.04 Å. The spins form alternating (001) layers, 7.6 Å apart. The moments within atomic spheres, whose radii are about 0.4 of each atom's shortest bond and so grow with it, are Fe ±3.44, I ±0.16 μB.", "This is the lowest state found from 17 collinear starts. On the structure relaxed from parallel spins, rougher runs with fewer k-points give the states these energies in meV per Fe, by the share of Fe–Fe pairs that are opposed: this order (none at 4.02 Å and all at 7.78 Å), −1.5; none at 4.02 Å and half at 7.78 Å, −0.8; parallel, 0; 2/3 at 4.02 Å and none at 7.78 Å, +22. With each relaxed and with the full k-points, this state lies 1.8 meV per Fe below parallel spins. The list leaves out further states, from +22 up.", "The Fe ions lie on a symmetry axis with their d level partly filled. Uniform strains that split it led to no clearly lower state, but no run started from a Jahn–Teller distortion that alternates from ion to ion. So PBE could have missed a gap that needs such a distortion, or an order of the orbitals or charges.", "Band gap (PBE): none, so it is a metal. The density of states at the Fermi level, averaged over about 0.1 eV, is 0.97 per eV per atom."]}, "run_times": {"this_calculation": ["VASP, PBE single point, 25 runs (light settings): from 13 s (3 atoms, 196 k-points) to 4.9 min (6 atoms, 72 k-points, spin-polarised) on 16 vCPUs, summing to 32 min.", "The learned potential PET-OMat, finite-difference Hessian to precondition DFT's relaxation, 12 runs: from 9 s to 11 s (both of those: 6 atoms) on 4 vCPUs (AMD EPYC), summing to 2.1 min.", "VASP, PBE relaxation, 12 runs: from 33 s (3 atoms, 144 k-points, 3 steps) to 84 min (12 atoms, 384 k-points, spin-polarised, 5 steps) on 16 vCPUs, summing to 2.5 h.", "VASP, PBE single point with band energies (6 atoms, 768 k-points, bands at 95 k-points, spin-polarised): 4.2 min on 16 vCPUs (AMD EPYC).", "Together these used 50 vCPU-hours."]}}